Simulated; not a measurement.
{"formula": "GeTeSe", "space_group": "P1", "property": "spin–orbit splittings at the band edges", "method": {"name": "r²SCAN with spin–orbit coupling", "program": "dft", "known_error": "In our tests on 11 semiconductors with no atom heavier than tellurium, r²SCAN's split-off energies were typically 5% under the measured ones (in Carrier and Wei, arXiv:cond-mat/0403409), while its gaps are usually too narrow, and its spin splittings have had only one test against measurement (Sakano et al., arXiv:1205.3005)."}, "notes": ["The bands, and so the gap, were made self-consistent with spin–orbit coupling, with no atom moved.", "Coordinates of k are in the reciprocal axes of the conventional cell.", "The remaining notes are on the crystal's structure and ground state.", "The ground state's two gaps alone don't show whether spin–orbit coupling has inverted the bands."], "caution": "Some of these results are doubtful; see the notes after them.", "structure": {"cell": {"a": 3.859, "b": 6.475, "c": 7.579, "alpha": 78.45, "beta": 77.23, "gamma": 89.78}, "sites": [["Ge", "1a", 0, 0, 0], ["Ge", "1a", 0.1815, 0.5385, 0.7189], ["Te", "1a", 0.0991, 0.9441, 0.6614], ["Te", "1a", 0.4134, 0.8053, 0.1977], ["Se", "1a", 0.0352, 0.3591, 0.0304], ["Se", "1a", 0.7622, 0.4308, 0.5564]], "relaxed_in": "r²SCAN+rVV10", "starting_structure": "a calculated one from the Alexandria database"}, "values": {"r²SCAN_gap_without_the_coupling_eV": 0.36, "r²SCAN_gap_with_the_coupling_eV": 0.29, "valence_top_at": "near k = (0.03, −0.34, 0.09)", "conduction_bottom_at": "near k = (0, 0.36, −0.12)", "valence_spin_splitting_meV": 180, "valence_spin_splitting_coefficient_α_eV_Å": 0.83, "conduction_spin_splitting_meV": 130}, "ground_state": {"method": "r²SCAN+rVV10", "program": "dft", "energy_above_hull_meV_per_atom": 65, "magnetic_order": "none"}, "notes_on_the_results": {"notes": ["In so narrow a gap the coupling may have inverted the bands, which this calculation doesn't check.", "r²SCAN's gap with the coupling, 0.29 eV, is well under HSE06's with spin–orbit coupling, 0.61, which can make the spin splittings many times too large.", "Without the coupling, neither edge is a threefold level that lies clear of the other bands, so no split-off energy is given.", "Spins at the valence edge: the band's two branches lie 176 meV apart. The edge lies 0.170 Å⁻¹ from the zone-boundary point k = (0, 0.5, 0), where time reversal makes them meet, and 69 meV higher than the band there. Near that point they part by 2αk, with a linear coefficient α of 0.83 eV Å roughly along [2 1 1], 0.38 roughly along [2 0 −1], and next to nothing at right angles to both. The spins mix Rashba's pattern with Dresselhaus's. Their component along any one axis makes up at most 86% of their squared length, with each direction of k weighted by its splitting squared. But the spin–orbit field that splits the branches keeps less to one axis than the spins do, since they follow it more fully along some axes than along others. The field's share, which is the largest α² over the sum of α² along α's three principal axes, is 82%, and counts as the overall share. Rashba's pattern makes up 38% of the spins' squared length, with the same weights.", "Spins at the conduction edge: the band's two branches lie 129 meV apart. The edge lies 0.154 Å⁻¹ from the zone-boundary point k = (0, 0.5, 0), where time reversal makes them meet, and 102 meV lower than the band there. The mean of the two branches is lower at the edge too, and without the coupling the edge already lies 0.12 Å⁻¹ from that point. So it has been moved by something besides the splitting, and no linear coefficient describes it. Close to that point the band's branches part by 2αk, with α of 0.66 eV Å roughly along [2 −2 −1], 0.16 roughly along [3 2 −1], and next to nothing at right angles to both, which doesn't count as the edge's.", "The remaining notes are on the crystal's structure and ground state.", "In r²SCAN+rVV10, a gap as narrow as this crystal's is often half the real one, or less."]}, "run_times": {"this_property": ["r²SCAN single point, 2 runs (6 atoms): 10 s (54 k-points) and 31 s (240 k-points) on 4 vCPUs (AMD EPYC).", "r²SCAN single point with band energies (6 atoms, 128 k-points, bands at 366 k-points): 17 s on 16 vCPUs (AMD EPYC).", "r²SCAN single point with band energies, 2 runs (6 atoms, 128 k-points): 26 s (bands at 62 k-points) and 27 s (bands at 30 k-points) on 4 vCPUs (AMD EPYC).", "r²SCAN+SOC single point with band energies (6 atoms, 84 k-points, with a search for the band edges over many further k-points): 30 s on 16 vCPUs (AMD EPYC).", "Together these used 19 vCPU-minutes."]}}